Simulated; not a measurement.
{"material": "amorphous In₈Se₆₁S₃₁", "nominal_atomic_percent": {"In": 8.0, "S": 31.0, "Se": 61.0}, "how_its_cells_were_made": "A learned potential (a NEP) cooled 6 melts of about 100 atoms (starting temperature 1200 K) at 0.7 K/ps, under 0.3 GPa, and another, PET-MAD, annealed them. VASP, in r²SCAN+rVV10 without spin, then relaxed each glass's atoms and volume at 0 K. The melts were cooled under a load, which was chosen to bring six trial glasses near their measured densities. So fast a quench leaves more disorder than a real glass has, and the composition may really crystallise or unmix.", "cell": "Number 4 of 6. One cell's values scatter about the glass's.", "atoms_in_the_cell": {"In": 8, "S": 31, "Se": 61}, "structure": {"method": "A learned potential's quench, last relaxed in r²SCAN+rVV10 by our DFT code.", "cubic_cell_side_angstrom": 14.395, "positions_angstrom": {"In": [[12.77, 9.31, 11.96], [0.43, 9.79, 8.83], [11.23, 7.98, 8.66], [14.19, 12.2, 5.92], [2.27, 13.78, 8.22], [13.55, 0.92, 7.35], [1.2, 3.15, 9.58], [12.26, 12.13, 9.34]], "S": [[4.61, 4.11, 13.01], [10.11, 12.88, 1.06], [7.6, 6.94, 9.63], [8.91, 5.46, 6.81], [14.36, 1.8, 3.32], [3.97, 4.72, 5.95], [1.64, 11.37, 7.4], [7.27, 14.18, 14.08], [10.75, 1.29, 9.48], [14.07, 11.16, 10.83], [12.18, 13.24, 7.1], [4.02, 9.45, 5.52], [2.18, 1.02, 13.05], [12.57, 9.9, 7.76], [6.56, 14.12, 7.75], [1.89, 2.61, 2.66], [7.87, 2.95, 13.6], [10.51, 4.8, 3.52], [4.73, 14.31, 10.75], [6.59, 12.06, 5.04], [3.83, 12.7, 9.84], [13.75, 6.0, 3.83], [12.81, 3.19, 7.01], [1.38, 8.12, 11.63], [3.09, 12.54, 3.16], [11.37, 0.04, 3.93], [7.13, 12.59, 12.85], [5.94, 4.88, 5.57], [13.82, 7.27, 5.44], [3.15, 9.26, 11.19], [3.6, 1.66, 7.63]], "Se": [[0.4, 0.62, 9.66], [3.1, 5.54, 1.6], [3.79, 8.33, 3.63], [4.4, 14.24, 2.55], [1.07, 8.56, 0.61], [4.45, 9.31, 0.03], [1.22, 4.55, 11.75], [6.4, 5.06, 9.42], [11.46, 11.08, 0.88], [5.88, 10.77, 1.13], [4.98, 5.67, 0.12], [3.39, 10.71, 12.75], [4.94, 8.07, 7.0], [5.59, 1.4, 6.7], [10.71, 9.59, 2.52], [9.61, 10.5, 6.49], [8.04, 3.45, 9.73], [1.1, 0.09, 5.78], [10.92, 6.38, 6.66], [10.06, 7.21, 14.07], [10.55, 3.24, 1.96], [2.23, 11.75, 1.32], [8.06, 6.48, 13.14], [3.52, 1.72, 3.74], [8.91, 3.39, 7.48], [4.13, 0.01, 12.87], [7.06, 7.91, 11.54], [12.83, 4.25, 13.11], [1.31, 6.16, 0.31], [11.79, 3.2, 9.88], [13.75, 10.67, 3.92], [8.97, 9.61, 8.61], [10.83, 3.74, 12.02], [0.72, 13.74, 13.01], [13.32, 3.21, 2.03], [3.48, 6.37, 7.51], [9.01, 1.12, 13.38], [9.28, 14.12, 4.43], [11.44, 0.09, 1.66], [11.82, 6.43, 2.8], [13.2, 8.57, 0.07], [5.5, 12.34, 6.97], [0.7, 8.96, 4.86], [7.78, 10.83, 14.1], [1.16, 7.44, 9.54], [6.05, 5.45, 3.42], [3.82, 3.12, 9.39], [11.38, 14.14, 10.95], [3.47, 5.16, 11.41], [9.74, 11.48, 10.14], [6.92, 2.08, 2.57], [11.87, 7.13, 10.94], [0.4, 4.16, 7.31], [7.66, 10.15, 5.26], [8.16, 3.77, 1.28], [10.42, 10.72, 12.26], [8.16, 1.84, 4.51], [6.02, 7.79, 3.06], [0.33, 13.09, 0.83], [8.98, 8.37, 1.53], [13.55, 2.3, 14.17]]}}, "density": {"method": "The volume that VASP's r²SCAN+rVV10 gave after the learned potential's quench.", "known_error": "It was about 4% under the measured density in 32 chalcogenide glasses and films.", "g_per_cm3": 3.75}, "thermal_conductivity": {"method": "Calculated by the harmonic theory of Allen and Feldman, in r²SCAN+rVV10 without spin, by our plane-wave PAW DFT code. That relaxed the cell's atoms again at its volume, to 0.003 eV/Å, and found its force constants by perturbation theory, at 300 eV and Γ. They were interpolated to 4×4×4 wavevectors, with the long-ranged forces of the Born charges. A mode's diffusivity sums its couplings to the others by the heat flux, and we gave that sum's delta function a Gaussian's standard deviation of 0.41 meV, which is four spacings of the lower half of the modes. The modes have Bose–Einstein statistics, and the structure is frozen at every temperature. Anharmonicity, the long free paths of sound waves, any electrons' heat and a film's interfaces are left out.", "known_error": "It usually reads low, and it failed its check on changes. For about 35 chalcogenide glasses and films at room temperature, it gave a median of about 0.75 of the measured value, and 0.6 to 1.15 for eight in ten. Most bulk selenides read about 0.7, as did Ge₂Sb₂Te₅, the best-measured film, while one laboratory's films and two Te-rich glasses mostly read high. It followed the changes among bulk Ge–Ga–Se glasses, but among like tellurides it did worse than assuming none. Other temperatures are unchecked, and many such glasses soften or crystallise below 600 K.", "at_300_k_w_per_m_k": 0.125, "along_x_y_and_z_at_300_k_w_per_m_k": [0.118, 0.144, 0.113], "by_temperature_w_per_m_k": {"100 K": 0.116, "150 K": 0.121, "200 K": 0.123, "250 K": 0.124, "300 K": 0.125, "400 K": 0.126, "500 K": 0.126, "600 K": 0.126}}, "dielectric_response": {"method": "Perturbation theory in r²SCAN+rVV10 by our DFT code, on one shifted k-point, with the ions' part from the harmonic modes at Γ. One soft mode can dominate that part in a cell.", "known_error": "These weren't checked against measurements, and defect levels in a quenched cell's gap can inflate them. In 99 chalcogenide cells the electronic constant was a median 6% above that of a method in VASP, and the static one 9%.", "electronic_dielectric_constant": 6.75, "static_dielectric_constant": 9.69, "mean_born_charges_e": {"In": 2.69, "S": -0.51, "Se": -0.09}}, "run_times": ["r²SCAN+rVV10 relaxation, perturbation theory with a field and Allen–Feldman sums in our DFT code (100 atoms): 984 s on 16 vCPUs (AMD EPYC)."]}